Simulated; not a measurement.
{"formula": "InN", "space_group": "P6_3mc", "property": "a dopant's or impurity's charge states, levels and formation energy", "of": {"defect": "Ag on In's site"}, "series": ["Guests on In's site in InN (P6_3mc)", "Ag on In's site in different crystals"], "results": {"r²SCAN": {"method": {"name": "r²SCAN supercell at one k-point, searched from several starting structures in PBEsol, corrected for its size, and set against HSE06's band edges, with the energies of the states that are stable or nearly so from a larger supercell of 140 atoms at four k-points", "program": "VASP 6.6.1 for the supercells and the alignment of the band edges, and our DFT code for the host's permittivities, gap in HSE06 and competing phases, with our own scripts for the search, the relaxations and the size correction", "known_error": "As it's run here, against 33 measured levels of 4d and 5d metals on a site (21 in Si or Ge), this method was 0.18 eV off on average, or 14% of the gap (35% at worst), and mostly too high, where guessing mid-gap is 26% off. Any that it didn't find in the gap (5) count as at its edge. That passed our mark. For impurities of all sorts it missed our pass mark in Ge, since it lacked over a fifth of the levels and it often mistook the change from one guest to another: 29 levels were 24% of the gap off on average, and mostly too high. The tests of the method as it's run here weren't blind: the calculation, and our rules for which values count, were refined after results on those cases had been seen, though nothing was fitted to them. Formation energies were checked only for 8 interstitial 3d metals in Si, and were 0.43 eV (16%) from measured ones on average, and mostly too low.", "formation_energies": "They are VASP's, all raised by 0.03 eV, which is our DFT code's difference from it on single points at a charge of +1, each with its own elements. That is because VASP's PAW files here are lighter. At a charge of +2 the shifted energy still lies about 0.13 eV above our DFT code's."}, "values": {"host_band_gap_in_HSE06_eV": 0.68, "stable_charges": [2, 1, 0], "further_charges_may_be_stable": true, "transition_levels": [{"charges": "+2/+1", "below_conduction_band_eV": 0.57}, {"charges": "+1/0", "above_valence_band_eV": null, "below_conduction_band_eV": null}], "formation_energy_with_fermi_level_at_valence_band_top_eV": {"+2": 4.08, "+1": 4.18, "0": null}, "formation_energy_with_fermi_level_in_mid_gap_eV": 4.52, "growth_for_these_energies": {"chemical_potentials_from_elements_at_0_K_eV": {"Ag": -0.19, "In": 0.0}, "in_equilibrium_with": ["elemental In", "solid AgIn₂ (structure by analogy)"]}, "unpaired_electrons": {"+2": 0, "+1": 3}}, "bader_charges": {"method": "Bader's partition of r²SCAN's density in our DFT code, on VASP's structures and spins, in units of e. They are usually much smaller than formal charges.", "by_the_cell's_charge": {"+2": {"guest": 0.58, "atom_that_it_replaces": 1.55, "nearest_neighbours": [{"element": "N", "count": 3, "mean_charge": -1.01, "in_the_perfect_crystal": -1.55}]}, "+1": {"guest": 0.78, "atom_that_it_replaces": 1.55, "nearest_neighbours": [{"element": "N", "count": 4, "mean_charge": -1.31, "in_the_perfect_crystal": -1.55}]}}}, "second_code": {"method": "Our DFT code repeated the stable states in r²SCAN as single points on VASP's structures and spins, with its own PAW files and its own energies of the elements. It then searched each for a lower electronic state, with the spin free and the atoms held. The structures, the band edges, any change in a larger supercell and any hydrogen-like estimate are taken from the first calculation, so those aren't checked.", "levels_above_valence_band": {"(+2/+1)": {"dft_eV": 0.24, "difference_as_percent_of_the_gap": 19.0}}, "formation_energy_from_the_elements_in_mid_gap": {"VASP_eV": 4.3, "dft_eV": 4.33, "difference_as_percent": 0.7}, "search_by_charge": {"+2": "It found no state more than 0.05 eV lower.", "+1": "It found no state more than 0.05 eV lower."}}}, "HSE06": {"method": {"name": "HSE06 supercell at one k-point, with the atoms relaxed from where r²SCAN left them after a search in PBEsol, and corrected for its size, with r²SCAN's changes of energy in a larger supercell of 140 atoms at four k-points", "program": "Our DFT code, after the semilocal runs in VASP 6.6.1, with our own scripts for the search, the relaxations and the size correction", "known_error": "As it's run here, against 33 measured levels of 4d and 5d metals on a site (21 in Si or Ge), this method was 0.12 eV off on average, or 10% of the gap (32% at worst), and mostly too high, where guessing mid-gap is 26% off. Any that it didn't find in the gap (6) count as at its edge. That passed our mark. For impurities of all sorts it missed our pass mark in Ge, since it lacked over a fifth of the levels and it often mistook the change from one guest to another: 30 levels were 24% of the gap off on average, and mostly too high. The tests of the method as it's run here weren't blind: the calculation, and our rules for which values count, were refined after results on those cases had been seen, though nothing was fitted to them."}, "values": {"host_band_gap_eV": 0.68, "stable_charges": [2, 0], "further_charges_may_be_stable": true, "transition_levels": [{"charges": "+2/0", "above_valence_band_eV": 0.61, "below_conduction_band_eV": 0.07}]}}, "DD-RSH-CAM": {"method": {"name": "DD-RSH-CAM supercell at one k-point, with the atoms relaxed from where r²SCAN left them after a search in PBEsol, and corrected for its size, with r²SCAN's changes of energy in a larger supercell of 140 atoms at four k-points", "program": "Our DFT code, after the semilocal runs in VASP 6.6.1, with our own scripts for the search, the relaxations and the size correction", "known_error": "As it's run here, against 31 measured levels of 4d and 5d metals on a site (21 in Si or Ge), this method was 0.17 eV off on average, or 13% of the gap (32% at worst), and mostly too high, where guessing mid-gap is 25% off. Any that it didn't find in the gap (6) count as at its edge. That passed our mark. It gave no value for 2 more. For impurities of all sorts it missed our pass mark in Ge, since it lacked over a fifth of the levels and it often mistook the change from one guest to another: 30 levels were 23% of the gap off on average, and mostly too high. The tests of the method as it's run here weren't blind: the calculation, and our rules for which values count, were refined after results on those cases had been seen, though nothing was fitted to them."}, "values": {"host_band_gap_eV": 0.68, "stable_charges": [2, 1, 0], "transition_levels": [{"charges": "+2/+1", "rests_on": "a hydrogen-like model with r²SCAN's band mass", "above_valence_band_eV": 0.66, "below_conduction_band_eV": 0.02, "kind": "shallow donor"}, {"charges": "+1/0", "rests_on": "a hydrogen-like model with r²SCAN's band mass", "above_valence_band_eV": 0.68, "below_conduction_band_eV": 0.0, "kind": "shallow donor"}]}}}, "formation_energy_from_the_elements_in_mid_gap": {"about": "The guest comes from its element at 0 K, and any atom that it replaces returns to its own, so no compound limits their chemical potentials. The Fermi level is in the middle of HSE06's gap, and each method has its own lowest charge there. The elements have r²SCAN's structures and magnetic orders in each method, but for weak moments and moves worth under 0.05 eV, and any change that r²SCAN found in a larger supercell is added in each. Unless it's noted otherwise, the r²SCAN and rev-vdW-DF2 values are VASP's, shifted by our DFT code's difference from it on single points in r²SCAN. The HSE06 value comes from the same code and supercells as its levels, with no dispersion forces. The rev-vdW-DF2 value comes from single points in VASP on r²SCAN's structures and spins, at each charge within 0.5 eV of the lowest in r²SCAN. HSE06's and rev-vdW-DF2's formation energies haven't been checked against measurements. The charge in mid-gap is +1 in r²SCAN, +2 in HSE06, +2 in rev-vdW-DF2.", "r²SCAN": {"program": "VASP, shifted towards our DFT code", "charge": 1, "energy_eV": 4.33}, "HSE06": {"program": "our DFT code", "charge": 2, "energy_eV": 4.41, "by_charge_with_fermi_level_at_valence_band_top_eV": {"+2": 3.73, "0": 4.95}}, "rev-vdW-DF2": {"program": "VASP, shifted towards our DFT code", "charge": 2, "energy_eV": 3.98}, "agreement": {"on_the_sign": "they agree", "spread_eV": 0.43, "spread_as_percent_of_the_mean_size": 10}}, "explaining_quantities": {"about": "These are for the first supercell, and the charges that came out stable, except those whose energy is only an estimate. Each functional relaxes from the last one's structure, and stops once it's predicted to gain under 8 meV more (16 in r²SCAN, after its first step), so distances may be a few hundredths of an Å off its own minimum, or still the last one's. One k-point can split bonds that should be equal, by as much as 6% for a soft centre in a narrow gap, and so a splitting of that size doesn't show a real distortion. A guest's move off its site may be false too. Orbitals are Kohn–Sham ones at the supercell's one k-point, which misses the band edges, and count from that functional's own valence-band top with no correction for the cell's charge, so they aren't transition levels. The nearest atoms needn't all be bonded.", "host_band_edges_on_r²SCAN's_structure_with_the_mean_potentials_aligned": {"r²SCAN": {"valence_band_top_eV": 0.0, "conduction_band_bottom_eV": 0.08}, "HSE06": {"valence_band_top_eV": -0.49, "conduction_band_bottom_eV": 0.19}}, "host_static_permittivity_in_HSE06_principal_values": [12.0, 12.0, 13.5], "r²SCAN": {"moments_and_shares": "within VASP's atomic spheres", "nearest_atoms_of_the_replaced_atom_Å": {"N": [2.16, 2.16, 2.16, 2.17]}, "by_charge": {"+2": {"nearest_atoms_Å": {"N": [2.03, 2.07, 2.09, 2.9]}, "guest_off_its_site_Å": 0.78, "largest_move_of_a_host_atom_Å": 2.47, "the_cell's_moment_μB": 0, "highest_filled_orbital": {"eV": -0.06, "percent_on_the_guest": 3}, "lowest_empty_orbital": {"eV": 0.8, "percent_on_the_guest": 8}}, "+1": {"nearest_atoms_Å": {"N": [2.18, 2.18, 2.18, 2.18]}, "guest_off_its_site_Å": 0.02, "largest_move_of_a_host_atom_Å": 0.04, "the_cell's_moment_μB": 3, "moment_on_the_guest_μB": 0.52, "highest_filled_orbital": {"eV": -0.14, "percent_on_the_guest": 3}, "lowest_empty_orbital": {"eV": 0.24, "percent_on_the_guest": 27}}}}, "HSE06": {"moments_and_shares": "Hirshfeld's and Voronoi's, in our DFT code", "nearest_atoms_of_the_replaced_atom_Å": {"N": [2.16, 2.16, 2.16, 2.17]}, "by_charge": {"+2": {"nearest_atoms_Å": {"N": [2.06, 2.07, 2.12, 2.93]}, "guest_off_its_site_Å": 0.87, "largest_move_of_a_host_atom_Å": 2.45, "the_cell's_moment_μB": 0, "highest_filled_orbital": {"eV": 0.25, "percent_on_the_guest": 4}, "lowest_empty_orbital": {"eV": 1.92, "percent_on_the_guest": 3}}, "0": {"nearest_atoms_Å": {"N": [2.22, 2.23, 2.26, 2.28]}, "guest_off_its_site_Å": 0.07, "largest_move_of_a_host_atom_Å": 0.13, "the_cell's_moment_μB": 2, "moment_on_the_guest_μB": 0.41, "highest_filled_orbital": {"eV": 0.15, "percent_on_the_guest": 17}, "lowest_empty_orbital": {"eV": 1.2, "percent_on_the_guest": 22}}}}, "DD-RSH-CAM": {"moments_and_shares": "Hirshfeld's and Voronoi's, in our DFT code", "nearest_atoms_of_the_replaced_atom_Å": {"N": [2.16, 2.16, 2.16, 2.17]}, "by_charge": {"+2": {"nearest_atoms_Å": {"N": [2.07, 2.08, 2.18, 2.97]}, "guest_off_its_site_Å": 0.91, "largest_move_of_a_host_atom_Å": 2.47, "the_cell's_moment_μB": 0, "highest_filled_orbital": {"eV": 0.3, "percent_on_the_guest": 3}, "lowest_empty_orbital": {"eV": 2.16, "percent_on_the_guest": 2}}}}}, "structure": {"host": {"relaxed_in": "r²SCAN", "relaxed_by": "our DFT code", "cell": {"a": 3.547, "c": 5.722}, "sites": [["In", "2b", "1/3", "2/3", 0], ["N", "2b", "1/3", "2/3", 0.3794]], "starting_structure": "a measured one from the Crystallography Open Database"}, "defect_in_r²SCAN": {"supercell_vectors_Å": [[10.642, 0.0, 0.0], [5.321, 9.217, 0.0], [0.0, 0.0, 11.444]], "the_16_nearest_atoms_from_the_guest_by_charge_Å": {"+2": [["N", 1.02, -0.4, 1.7], ["N", -1.45, -1.45, -0.3], ["N", 0.51, 2.0, -0.31], ["N", 0.59, -0.39, 2.81], ["In", 0.52, 1.78, -2.44], ["In", -1.29, -1.38, -2.44], ["N", 0.53, -0.32, -3.03], ["In", -3.09, -0.31, 0.46], ["In", -1.31, 2.83, 0.45], ["In", 2.29, -1.35, -2.26], ["N", -3.05, 1.74, -0.2], ["In", 2.31, 2.76, 0.47], ["In", -1.23, -3.4, 0.47], ["In", 2.31, -3.22, 0.41], ["N", -1.28, 2.75, 2.63], ["In", 3.98, -0.39, 0.43]], "+1": [["N", -1.79, -1.03, -0.69], ["N", 0.01, -0.01, 2.18], ["N", 1.8, -1.01, -0.68], ["N", 0.02, 2.07, -0.69], ["In", 1.77, -1.01, -2.87], ["In", 0.01, 2.03, -2.87], ["In", -1.76, -1.02, -2.87], ["In", 0.01, 2.07, 2.85], ["In", -1.79, -1.04, 2.85], ["In", 1.81, -1.04, 2.85], ["In", -3.55, 0.03, 0.02], ["In", -1.75, -3.09, 0.01], ["In", -1.78, 3.08, 0.01], ["In", 1.78, -3.08, 0.01], ["N", 0.0, 0.0, -3.57], ["In", 1.81, 3.08, 0.01]]}}}, "notes": {"on all the methods": ["Charges from +2 to −4 were calculated, in a supercell of 72 atoms whose images lie 10.6 Å apart. There, at one mean-value k-point, away from Γ, VASP relaxed 58 defect structures with PBEsol, and then, with r²SCAN, the best at each charge that the defect held. A relaxation stops, often at its first step in the second functional, once it is predicted to gain under 4 meV more in the first or 8 meV in the second (16 after its first step), and that gain is counted. One that runs out of steps may have up to 50 meV left. The size correction (after Kumagai and Oba) uses a static permittivity of 12.0 to 13.5 by axis, from our DFT code's perturbation theory with HSE06. That permittivity may not be converged. Of the structures in PBEsol, 24 began from random distortions, at charges of +2, +1, 0 and −1. Where PBEsol left other forms near the best there, the lowest few were relaxed in r²SCAN too. Last, four in PBEsol began from the best structure of a nearby charge. That stage found no clearly lower state that is counted.", "Only the nearest neighbours are listed, so longer bonds may be left out.", "Every value leaves out spin–orbit coupling.", "The host was relaxed with its symmetry kept. On a coarser k-mesh that both codes took, VASP's gap with the supercell's PAW files differs from our DFT code's in HSE06 by −0.010 eV (−1.4%), and in DD-RSH-CAM by +0.002 eV (+0.3%).", "DD-RSH-CAM's share of exact exchange comes from the electronic permittivity in HSE06, since r²SCAN nearly closes the gap, and wasn't made self-consistent. Fitted to the screening in the random-phase approximation on r²SCAN's bands, its inverse range is 1.35 Å⁻¹.", "The search can still miss a lower structure. In 91 settled defects of a random sample, twelve further random starting structures at each charge that they held lowered the least energy at some Fermi level by over 0.1 eV in 11, in r²SCAN's first supercell. The median of those falls was 0.4 eV (17% of the gap), and the largest 1.9 eV. Counting unstable charges too, 27 of 424 states fell by over 0.1 eV. This record's values include no such further random structures.", "To scale any error here, 0.1 eV is 15% of this crystal's gap in HSE06. The tests and other runs of ours that the methods' notes cite mostly used earlier builds of the programs."], "on r²SCAN": ["Aligned by the mean electrostatic potential, HSE06's valence-band top lies 0.49 eV below r²SCAN's, and its conduction-band bottom 0.11 eV above r²SCAN's, whose gap is 0.08 eV with the supercell's settings. Unless it is said below, a deep level stays put while those edges move, so its depth changes by that edge's shift.", "With r²SCAN, VASP also relaxed the states that are stable or nearly so in a larger supercell, of 140 atoms whose images lie 13.6 Å apart, and corrected them likewise. That changed their energies by +0.05 eV at +2, +0.03 eV at +1 and +0.16 eV at 0. In that cell they and the perfect crystal were last relaxed with four k-points in place of one, which by itself changed their energies by up to 0.04 eV. The results include those changes, while the structures are the first cell's. Any other charge takes the change of the nearest one that was repeated. Counting from the valence-band top, the first cell alone gave (+2/+1) at 0.13 eV; (+1/0) at 0.55 eV.", "The level (+1/0) isn't given: a further electron may well be held like the one before it, but this method can't show how deeply. It isn't known whether the defect can turn negative.", "At a charge of +1, with three unpaired electrons and 80% of the atoms' spin on one Ag and four N, it has 4 N at 2.18 Å, where In had 4 N at 2.16 Å. At a charge of +2, it has 3 N at 2.03 to 2.09 Å, where In had 4 N at 2.16 Å (of which 1 N is now 2.90 Å away), and lies 0.8 Å off the site, and one N atom has moved 2.5 Å off its site, and two N have formed a bond of 1.19 Å.", "By these energies the crystal can't form from N₂ at 1000 K and 1 bar (−1.03 eV for N), so the growth that needs the least of that gas is taken, whether or not it is the best.", "Where Ag has a partly filled d or f shell, its levels are less sure, since r²SCAN misplaces such a shell. That near the valence-band top, and at so high a charge, (+2/+1) may not lie in the gap at all, given the error of the correction for the cell's size.", "These further numbers aren't settled. By r²SCAN's own states, at +2, +1, 0, −1, −2 and −4, (+1/0) lies 0.00 eV inside the conduction band.", "These numbers aren't settled, and are only for information. With the Fermi level at the valence-band top, the formation energy came out at 4.86 eV or less at a charge of 0. A bound isn't a run's energy, but that of the next charge with a weakly bound carrier added.", "With the Fermi level at the valence-band top, the formation energy is 5.97 eV at a charge of −1 and 7.67 eV at −2. By these runs those charges are never stable, and in a larger cell the defect may not keep them.", "The level (+2/+1) lies inside r²SCAN's own valence band, and would leave the gap if it moved with that edge to HSE06's.", "The chemical potentials rest on energies at 0 K in r²SCAN, by our DFT code, of the elements, the host and any competing phases, each relaxed within its symmetry and searched for lower magnetic states in small cells. Those phases were picked from lists of known and predicted crystals by earlier calculations and learned potentials' estimates, so one may have been missed. Unmeasured cells that seem to be only the host with a little of the guest weren't counted."], "on HSE06": ["Our DFT code then relaxed the perfect cell and six of the defect's structures in HSE06, on the same lattice. The perfect cell's atoms hardly moved. The valence-band top and the gap of 0.68 eV are HSE06's by our DFT code for the crystal's own cell, whose atoms were relaxed likewise, but on a k-mesh and with its symmetry kept. That hardly changed the gap.", "At each structure's end our DFT code searched for a lower electronic state, with the net spin free. The atoms were held in that search, so it can miss a state that is lower only once they have moved. For the states that count it found none more than 0.03 eV lower.", "With r²SCAN, VASP also relaxed the states that are stable or nearly so in a larger supercell, of 140 atoms whose images lie 13.6 Å apart, and corrected them likewise. That changed their energies by +0.05 eV at +2, +0.03 eV at +1 and +0.16 eV at 0. In that cell they and the perfect crystal were last relaxed with four k-points in place of one, which by itself changed their energies by up to 0.04 eV. HSE06 wasn't run in that cell, and its energies at those charges are given the same changes. Any other charge takes the change of the nearest one that was repeated.", "As the Fermi level rises through the gap, the defect's charge goes from +2 to 0. (+2/0) lies 0.61 eV above the valence-band top and 0.07 eV below the conduction-band bottom. It takes more than one electron at once, but there the charge +1 lies 0.04 eV higher, so near that a negative U isn't shown. No negative state was found to be stable in the gap (though the crossing (0/−1) lies only 0.21 eV inside the conduction band).", "Counting from the valence-band top, the study from r²SCAN's energies, in the same gap, has (+2/+1) at 0.11 eV; (+1/0) not settled.", "At a charge of 0, with two unpaired electrons and 75% of the atoms' spin on three N and one Ag, it has 4 N at 2.22 to 2.28 Å, where In had 4 N at 2.16 Å. At a charge of +2, it has 3 N at 2.06 to 2.12 Å, where In had 4 N at 2.16 Å (of which 1 N is now 2.93 Å away), and lies 0.9 Å off the site, and one N atom has moved 2.5 Å off its site, and two N have formed a bond of 1.12 Å.", "The defect's own relaxation in HSE06 gained 0.21 eV at +2, 0.15 eV at +1, 0.04 eV at 0, 0.04 eV at −1 and 0.02 eV at −2.", "Where Ag has a partly filled d or f shell, its levels are less sure, since its starting structures and spins come from semilocal functionals, and a hybrid too can misplace such a shell.", "The search can miss holes that are trapped on separate anions, and the hybrid was given a further start for them only where its notes say so, on one choice of atoms. So a state with several holes may lie lower than any here, by some tenths of an eV or more, which would move or add levels on the valence band's side."], "on DD-RSH-CAM": ["Our DFT code then relaxed the perfect cell and six of the defect's structures in DD-RSH-CAM, on the same lattice. The perfect cell's atoms hardly moved. The valence-band top and the gap of 0.68 eV are DD-RSH-CAM's by our DFT code for the crystal's own cell, whose atoms were relaxed likewise, but on a k-mesh and with its symmetry kept. That hardly changed the gap. DD-RSH-CAM's share of exact exchange falls from 100% at short range to 14% at long range, which is the inverse of the crystal's electronic permittivity, and is half way between at 0.4 Å.", "At each structure's end our DFT code searched for a lower electronic state, with the net spin free. The atoms were held in that search, so it can miss a state that is lower only once they have moved. For the states that count it found none more than 0.03 eV lower.", "With r²SCAN, VASP also relaxed the states that are stable or nearly so in a larger supercell, of 140 atoms whose images lie 13.6 Å apart, and corrected them likewise. That changed their energies by +0.05 eV at +2, +0.03 eV at +1 and +0.16 eV at 0. In that cell they and the perfect crystal were last relaxed with four k-points in place of one, which by itself changed their energies by up to 0.04 eV. DD-RSH-CAM wasn't run in that cell, and its energies at those charges are given the same changes. Any other charge takes the change of the nearest one that was repeated.", "As the Fermi level rises through the gap, the defect's charge goes from +2 to +1, then 0. (+2/+1) is shallow: no deeper state of its electron was found, and a hydrogen-like model with a calculated band mass of 0.062 free-electron masses binds it by roughly 0.021 eV. (+1/0) is shallow: no deeper state of its electron was found, and a hydrogen-like model with a calculated band mass of 0.062 free-electron masses binds it by under 0.01 eV. No negative state was found to be stable in the gap (though the crossing (+2/−1) lies only 0.27 eV inside the conduction band).", "Counting from the valence-band top, the study from r²SCAN's energies, in HSE06's gap of 0.7 eV, has (+2/+1) at 0.11 eV; (+1/0) not settled. That puts (+2/+1) 0.57 eV below HSE06's conduction-band bottom.", "At a charge of +2, it has 3 N at 2.07 to 2.18 Å, where In had 4 N at 2.16 Å (of which 1 N is now 2.97 Å away), and lies 0.9 Å off the site, and one N atom has moved 2.5 Å off its site, and two N have formed a bond of 1.11 Å.", "The defect's own relaxation in DD-RSH-CAM gained 0.35 eV at +2, 0.25 eV at +1, 0.10 eV at 0, 0.07 eV at −1 and 0.02 eV at −2.", "Where Ag has a partly filled d or f shell, its levels are less sure, since its starting structures and spins come from semilocal functionals, and a hybrid too can misplace such a shell.", "A shallow level's depth isn't the hybrid's own, since the model takes the mass and permittivity that the study in r²SCAN used.", "With so narrow a gap in r²SCAN the bands are far from parabolic, so the band mass is rough, and so is a shallow level's depth."]}, "run_times": ["HSE06 single point, with a search for lower states, in our DFT code (72 atoms): 283 s on 8 vCPUs (AMD EPYC).", "HSE06 relaxation, with a search for lower states, in our DFT code, 7 runs (72 atoms): 118 to 2,554 s each on 8 vCPUs (AMD EPYC).", "HSE06 band edges of the host in our DFT code (4 atoms): 7 s on 16 vCPUs (AMD EPYC).", "HSE06 relaxation of the host's own cell in our DFT code (4 atoms): 11 s on 8 vCPUs (AMD EPYC).", "DD-RSH-CAM single point, with a search for lower states, in our DFT code (72 atoms): 389 s on 8 vCPUs (AMD EPYC).", "DD-RSH-CAM relaxation, with a search for lower states, in our DFT code, 7 runs (72 atoms): 257 to 2,970 s each on 8 vCPUs (AMD EPYC, Intel Xeon).", "DD-RSH-CAM band edges of the host in our DFT code, 2 runs (4 atoms): 10 to 19 s each on 16 vCPUs (AMD EPYC, Intel Xeon).", "DD-RSH-CAM relaxation of the host's own cell in our DFT code (4 atoms): 12 s on 8 vCPUs (AMD EPYC).", "HSE06 single point of a reference in our DFT code, 2 runs (1 atoms): 20 to 24 s each on 8 vCPUs (AMD EPYC).", "r²SCAN single point, with a search for lower states, in our DFT code, 3 runs (72 atoms): 39 to 287 s each on 8 vCPUs (AMD EPYC, Intel Xeon).", "r²SCAN single point of a reference in our DFT code, 2 runs (1 atoms): 5 to 7 s each on 8 vCPUs (AMD EPYC)."]}